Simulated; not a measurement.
{"formula": "CdPd2(PO4)2", "space_group": "Fddd", "property": "spin–orbit splittings at the band edges", "method": {"name": "r²SCAN with spin–orbit coupling", "program": "dft", "known_error": "In our tests on 11 semiconductors with no atom heavier than tellurium, r²SCAN's split-off energies were typically 5% under the measured ones (in Carrier and Wei, arXiv:cond-mat/0403409), while its gaps are usually too narrow, and its spin splittings have had only one test against measurement (Sakano et al., arXiv:1205.3005)."}, "notes": ["The bands, and so the gap, were made self-consistent with spin–orbit coupling, with no atom moved.", "The crystal has an inversion, which with time reversal keeps every level twofold, so no band's spins are split.", "The remaining notes are on the crystal's structure and ground state.", "The gap of an oxide of Zn, Cd, In or tetravalent Sn in r²SCAN is often half the real one."], "structure": {"origin_choice": 2, "cell": {"a": 6.956, "b": 11.494, "c": 15.643}, "sites": [["Cd", "8a", 0.125, 0.125, 0.125], ["Pd", "16d", 0.5, 0.5, 0.5], ["P", "16g", 0.125, 0.125, 0.329], ["O", "32h", 0.0514, 0.3754, 0.2305], ["O", "32h", 0.1162, 0.0145, 0.8646]], "relaxed_in": "r²SCAN", "starting_structure": "a guess, made by putting other elements into another crystal's structure, and relaxing or resizing it with learned potentials"}, "values": {"r²SCAN_gap_without_the_coupling_eV": 0.92, "r²SCAN_gap_with_the_coupling_eV": 0.91, "valence_top_at": "Γ", "conduction_bottom_at": "Γ", "valence_spin_splitting_meV": 0, "valence_spin_splitting_coefficient_α_eV_Å": 0, "conduction_spin_splitting_meV": 0, "conduction_spin_splitting_coefficient_α_eV_Å": 0}, "ground_state": {"method": "r²SCAN", "program": "dft", "energy_above_hull_meV_per_atom": 0, "magnetic_order": "none"}, "notes_on_the_results": {"notes": ["Without the coupling, neither edge is a threefold level that lies clear of the other bands, so no split-off energy is given."]}, "run_times": {"this_property": ["r²SCAN+SOC single point with band energies (26 atoms, 48 k-points, with a search for the band edges over many further k-points): 18 s on 16 vCPUs (AMD EPYC)."]}}